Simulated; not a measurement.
{"formula": "CuFeRhS4", "space_group": "P4_122", "property": "a calculation that gave no result", "of": {"calculation": "magnetocrystalline anisotropy", "settings": {"functional": "r2SCAN", "self-consistent": false}}, "method": {"name": "magnetocrystalline anisotropy, for the crystal as relaxed in r²SCAN", "program": "dft"}, "notes": ["The remaining notes are on the crystal's structure and ground state.", "r²SCAN's large moments can open a gap in a chalcogenide or pnictide of Fe, Co or Ni that is really a metal, as FeSe is, though a real gap may also be over twice as wide.", "r²SCAN can choose the wrong magnetic order, or give one to a crystal that really has none."], "structure": {"cell": {"a": 6.868, "c": 9.714}, "sites": [["Cu", "4c", 0.2533, 0.2533, 0.375], ["Fe", "4a", 0, 0.2478, 0], ["Rh", "4b", 0.5, 0.2434, 0], ["S", "8d", 0.0126, 0.2439, 0.7625], ["S", "8d", 0.246, 0.476, 0.9928]], "relaxed_in": "r²SCAN", "starting_structure": "a calculated one from the Open Quantum Materials Database"}, "ground_state": {"method": "r²SCAN", "program": "dft", "energy_above_hull_meV_per_atom": 31, "magnetic_order": "antiferromagnetic"}, "notes_on_the_results": {"notes": ["The anisotropy is not settled, since the spins' response to spin–orbit coupling comes out unstable. An unstable response may be the method's fault, or the calculated collinear order may be no minimum."]}, "run_times": {"this_calculation": ["r²SCAN single point with force-theorem magnetic anisotropy, stopped by an error, 3 runs (28 atoms, 32 k-points, spin-polarised): 3.8 to 14 min each on 16 vCPUs (Intel Xeon), summing to 25 min."]}}